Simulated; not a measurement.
{"formula": "Sc4CuS2", "space_group": "Cmcm", "property": "plasma frequency and Fermi velocity", "method": {"name": "r²SCAN", "program": "The DFT code and BoltzTraP2 26.3.1", "known_error": "In our tests on 28 metals, its plasma frequencies missed the measured ones by 13% in the median and were mostly too high, most of all in the magnets Fe and FeSn, at 1.7 and 2.6 times the measured."}, "notes": ["BoltzTraP2 interpolated the bands from 949 irreducible k-points. The sums over the Fermi surface are at 300 K, without spin–orbit coupling. The plasma frequency is Drude's, unscreened. All electrons are taken to have one mean free path λ, which isn't calculated. Correlations that make electrons heavier are left out."], "structure": {"cell": {"a": 3.607, "b": 11.825, "c": 12.556}, "sites": [["Sc", "4a", 0, 0, 0], ["Sc", "4c", 0, 0.4445, 0.25], ["Sc", "8f", 0, 0.276, 0.6238], ["Cu", "4c", 0, 0.1119, 0.25], ["S", "8f", 0, 0.3627, 0.0612]], "relaxed_in": "r²SCAN", "starting_structure": "a calculated one from the Alexandria database"}, "values": {"plasma_frequency_eV": 2.27, "rms_fermi_velocity_1e5_m_per_s": 2.97, "resistivity_times_mean_free_path_1e-16_ohm_m2": 30.5, "lowest_plasma_frequency_eV": 1.7, "highest_plasma_frequency_eV": 3.1, "resistivity_times_mean_free_path_along_best_axis_1e-16_ohm_m2": 17.9, "resistivity_times_mean_free_path_along_worst_axis_1e-16_ohm_m2": 47.8}, "ground_state": {"method": "r²SCAN", "program": "dft", "energy_above_hull_meV_per_atom": 14, "magnetic_order": "none"}, "notes_on_the_results": {"notes": ["The plasma frequency is 3.10 eV along a, 1.74 along c and 1.70 along b, with a root mean square of 2.27. On their own k-mesh, these sums have 0.43 states per eV and atom at the Fermi level.", "The resistivity times λ is 17.9 × 10⁻¹⁶ Ω m² along a, 46.4 along c and 47.8 along b, with a harmonic mean of 30.5."]}, "run_times": {"this_property": ["r²SCAN single point with band energies, 7 runs (14 atoms, 192 k-points): from 13 s (bands at 68 k-points) to 47 s (bands at 949 k-points) on 16 vCPUs (AMD EPYC), summing to 2.9 min.", "BoltzTraP2, band interpolation and Boltzmann transport, 4 runs (14 atoms, 8 bands): from 3 s (68 irreducible k-points) to 7 s (949 irreducible k-points) on 4 vCPUs (AMD EPYC), summing to 18 s.", "Together these used 48 vCPU-minutes."]}}